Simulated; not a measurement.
{"formula": "Cs2CrBrCl5", "space_group": "Fmm2", "property": "magnetic ground state among collinear orders", "method": {"name": "r²SCAN+U+rVV10 (U = 1 eV on Cr)", "program": "dft", "known_error": "On oxides and halides with a U in our tests, it told rightly whether a magnet has a net moment or is an antiferromagnet in 158 of 184, missed measured ordered moments by 0.3 μB on average, and gave an order to 10 of 11 that really have none. Its competing phases and elements may have used any of our builds. Put on one zero, their energies agreed within 0.13 meV per atom in nine of ten, but about one magnetic run in fifty ended in another state."}, "notes": ["The moments are spins alone, and a site's is that within a sphere whose radius is about 0.4 of its atom's shortest bond.", "A label such as Cl1 counts that element's sites, in the structure's order.", "The polarisation is averaged over about 0.1 eV.", "With a U, an order of the d orbitals can distort a crystal far more than it really does."], "caution": "Some of these results are doubtful; see the notes after them.", "structure": {"cell": {"a": 9.815, "b": 10.947, "c": 9.737}, "sites": [["Cs", "8b", 0.25, 0.25, 0], ["Cr", "4a", 0, 0, 0.2398], ["Br", "4a", 0, 0, 0.5086], ["Cl", "4a", 0, 0, 0.0072], ["Cl", "8c", 0, 0.2142, 0.2465], ["Cl", "8d", 0.2328, 0, 0.2606]], "relaxed_in": "r²SCAN+U+rVV10 (U = 1 eV on Cr)", "starting_structure": "a calculated one from the Alexandria database"}, "values": {"magnetic_order": "ferromagnetic", "kind_of_order_is_decided_in_this_method": false, "net_moment_μB_per_formula_unit": 2.0, "magnetisation_T": 0.089, "site_moments_μB": {"Cr": 2.44, "Br": -0.23, "Cl1": -0.06, "Cl3": -0.14}, "spin_polarisation_at_fermi_level_percent": 93, "whole_band_gap_of_the_insulating_spin_eV": 3.29, "list_of_orders_from_another_structure_or_filling": [{"order": "parallel spins", "energy_meV_per_magnetic_atom": 0}, {"order": "spins opposed in half of the Cr–Cr pairs at 7.08 Å, all at 7.34 Å and all at 7.37 Å", "energy_meV_per_magnetic_atom": 11.5}, {"order": "spins opposed in 1/4 of the Cr–Cr pairs at 7.08 Å, none at 7.34 Å and half at 7.37 Å", "energy_meV_per_magnetic_atom": 11.6}, {"order": "spins opposed in half of the Cr–Cr pairs at 7.08 Å, none at 7.34 Å and all at 7.37 Å", "energy_meV_per_magnetic_atom": 21}, {"order": "spins opposed in all of the Cr–Cr pairs at 7.08 Å, none at 7.34 Å and none at 7.37 Å", "energy_meV_per_magnetic_atom": 25}]}, "ground_state": {"method": "r²SCAN+U+rVV10", "program": "dft", "energy_above_hull_meV_per_atom": 100}, "notes_on_the_results": {"notes": ["By their coarse meshes of k-points, the list's energies can be several meV off.", "The runs in the list of orders had another structure, spin state or filling of the orbitals than the ground state, so their energies don't measure the coupling of its spins.", "The crystal's relaxation began in space group I4mm with 9 atoms in the primitive cell, and didn't keep that symmetry.", "The magnetic order is undecided, since the lowest states are too close to rank with confidence. One of them has opposed spins and no net moment, and the values are for another.", "This is the lowest state found from seven collinear starts. The list's distances and energies, per Cr, are from rougher runs with fewer k-points, on the structure to which parallel spins first relaxed. With the two compared states relaxed and with the full k-points, the best other state lies 0.3 meV per Cr higher. The list leaves out further states, from +23 up.", "Parallel spins gain 41 meV per Cr by a distortion that changes the crystal's symmetry, to which an opposed order led, and the comparison allows for that.", "The electrons with a U may settle in several states, and this is the lowest that a search found in this cell. The orbitals with a U have less symmetry than the starting structure, and the atoms were free to follow. A run that starts from free atoms' orbitals, with high parallel spins, ends instead in another metallic state. That lies 8 meV per atom above the lowest state that a search of the orbitals finds, with both on a starting guess that a learned potential had relaxed and DFT hadn't.", "It is a half-metal, with its gap in the minority spin. The polarisation's average reaches an edge of that gap, so the polarisation isn't a half-metal's 100% in the other spin, and the crystal may only be near one.", "The crystal comes out as a metal with its U, which suits insulators: a U favours moments, and an order of charges or orbitals that would open a gap can be missed."]}}